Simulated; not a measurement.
{"formula": "Lu3CuO6", "space_group": "P-1", "property": "electric field gradients and quadrupole couplings", "method": {"name": "r²SCAN", "program": "dft", "known_error": "In our tests on 74 crystals, 83 quadrupole couplings of various elements lay typically 10% from the measured ones, and within 25% four times in five, though small ones can be far off."}, "notes": ["The gradients are for atoms at rest. Vzz is the tensor's principal value of largest size. A coupling is the size of eQVzz/h, for the isotope's tabulated quadrupole moment Q (Stone, IAEA, INDC(NDS)-0833, 2021). A site's number counts its element's sites in the structure's order.", "Spin–orbit coupling is left out, which can move the gradients at and beside Lu. In our tests it moved some heavy elements' by next to nothing, and Bi's in Bi₂Se₃ by over half.", "The remaining notes are on the crystal's structure and ground state.", "In our tests on oxides and fluorides of Cu or Ag that is beyond divalent, the gap in r²SCAN was typically 45 to 65% narrower than HSE06's, which may itself be too wide."], "values": {"sites": {"Lu1": {"Vzz_1e21_V_per_m2": 31.8, "asymmetry": 0.27, "isotope": "175Lu", "quadrupole_coupling_size_MHz": 2685, "highest_NQR_line_MHz": 571}, "Lu2": {"Vzz_1e21_V_per_m2": -11.0, "asymmetry": 0.64, "isotope": "175Lu", "quadrupole_coupling_size_MHz": 930, "highest_NQR_line_MHz": 191}, "Cu": {"Vzz_1e21_V_per_m2": -12.6, "asymmetry": 0.14, "Vzz_axis": "at 90° to its shortest bond (to O)", "isotope": "63Cu", "quadrupole_coupling_size_MHz": 66.8, "highest_NQR_line_MHz": 33.5}, "O1": {"Vzz_1e21_V_per_m2": 10.9, "asymmetry": 0.16, "isotope": "17O", "quadrupole_coupling_size_MHz": 6.76, "highest_NQR_line_MHz": 2.02}, "O2": {"Vzz_1e21_V_per_m2": 11.4, "asymmetry": 0.32, "isotope": "17O", "quadrupole_coupling_size_MHz": 7.03, "highest_NQR_line_MHz": 2.07}, "O3": {"Vzz_1e21_V_per_m2": -2.19, "asymmetry": 0.53, "isotope": "17O", "quadrupole_coupling_size_MHz": 1.35, "highest_NQR_line_MHz": 0.387}}}, "structure": {"cell": {"a": 3.459, "b": 5.314, "c": 6.786, "alpha": 90.28, "beta": 102.15, "gamma": 91.86}, "sites": [["Lu", "1a", 0, 0, 0], ["Lu", "2i", 0.3912, 0.4658, 0.7313], ["Cu", "1b", 0, 0, 0.5], ["O", "2i", 0.1253, 0.8111, 0.2967], ["O", "2i", 0.1551, 0.3019, 0.3939], ["O", "2i", 0.4742, 0.7417, 0.9729]], "relaxed_in": "r²SCAN", "starting_structure": "a calculated one, made by putting other elements into a structure from the Materials Project or the Crystallography Open Database and relaxing it with the learned potential PET-OMat"}, "ground_state": {"method": "r²SCAN", "program": "dft", "energy_above_hull_meV_per_atom": 25, "magnetic_order": "none"}, "notes_on_the_results": {"notes": ["By Löwdin's projections, Cu's d orbitals hold 9.17 electrons, and dxy + dx²−y² − (dxz + dyz)/2 − dz² is −0.69, with z along the axis of Vzz. These counts move charge from anions to cations, so they compare only between sites with like neighbours, and to about 0.03 electron. A positive imbalance makes Vzz more positive, but uneven p orbitals, which aren't counted, often outweigh it."]}, "run_times": {"this_property": ["r²SCAN single point with electric field gradients (10 atoms, 330 k-points): 19 s on 16 vCPUs (AMD EPYC).", "r²SCAN single point (10 atoms, 330 k-points): 18 s on 16 vCPUs (Intel Xeon).", "Together these used 9.9 vCPU-minutes."]}}